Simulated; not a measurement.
{"formula": "Sc6Ge2SbTe3", "space_group": "C2/m", "property": "Bader charges", "method": {"name": "r²SCAN, with Bader's analysis of the density", "program": "our DFT code", "known_error": "In our tests on over 100 crystals, our DFT code's and VASP's mean charges of an element differed by 0.01 e in the median, and by about 0.3 e at most, in perchlorates, where our DFT code's match a calculation with all the electrons."}, "notes": ["A Bader charge is not an oxidation state: in a salt it's usually smaller, and in an alloy it also counts how the atoms share the space.", "Our own script averages the atoms' charges, and gives any maximum of the density on a bond between two like atoms of a non-metal or metalloid to those atoms.", "Electrons between the atoms, as in an electride, count as an atom's unless the density has a maximum there.", "The values leave out spin–orbit coupling."], "values": {"mean_charges_e": {"Sc": 1.6, "Ge": -1.97, "Sb": -1.64, "Te": -1.33}, "mean_basin_volumes_Å3": {"Sc": 12.1, "Ge": 32.9, "Sb": 37.1, "Te": 38.0}}, "structure": {"cell": {"a": 17.877, "b": 4.059, "c": 8.222, "beta": 103.9}, "sites": [["Sc", "4i", 0.1679, 0, 0.1125], ["Sc", "4i", 0.1752, 0, 0.5663], ["Sc", "4i", 0.4875, 0, 0.7488], ["Ge", "4i", 0.332, 0, 0.6639], ["Sb", "2a", 0, 0, 0], ["Te", "2c", 0, 0, 0.5], ["Te", "4i", 0.3365, 0, 0.1659]], "relaxed_in": "r²SCAN", "starting_structure": "a calculated one from the Alexandria database"}, "ground_state": {"method": "r²SCAN", "program": "our DFT code", "energy_above_hull_meV_per_atom": 10, "magnetic_order": "none"}, "run_times": {"this_property": ["Our DFT code, r²SCAN single point with Bader charges (12 atoms, 288 k-points): 13 s on 16 vCPUs (AMD EPYC)."]}}